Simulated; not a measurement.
{"formula": "NbV2B4", "space_group": "Immm", "property": "surface energy and work function", "of": {"face": "(0 0 1)", "termination": "V, with B at 0.64 Å beneath it as cut"}, "method": {"name": "r²SCAN on a slab", "program": "dft", "known_error": "In our r²SCAN tests, work functions were 0.2 eV too low on average and up to 0.7 (37 faces of 16 crystals), and five elements' mean surface energies within 21% of measurement; compounds' are untested."}, "notes": ["The surface stress is rough: in our test on one face of a metal, it went from 0.8 to 1.9 N/m with the mesh and the thickness.", "The cut breaks 41.9 V–V (2.74 Å) and 20.9 V–B (2.29 Å) bonds per nm², for the two new faces together.", "The slab is bare and stoichiometric. A learned potential (PET-OMat) chose its cut and starting positions, from which r²SCAN relaxed it. A reconstruction may have been missed, and no other thickness was tried."], "values": {"surface_energy_J_per_m2": 3.64, "work_function_eV": 3.78, "tensile_surface_stress_averaged_over_directions_N_per_m": 2.0, "outer_atoms_move_out_from_slab_middle_A": {"V": -0.08}}, "structure": {"cell": {"a": 3.033, "b": 3.148, "c": 13.382}, "sites": [["Nb", "2a", 0, 0, 0], ["V", "4j", 0.5, 0, 0.1883], ["B", "4i", 0, 0, 0.4304], ["B", "4j", 0.5, 0, 0.3592]], "relaxed_in": "r²SCAN", "starting_structure": "a calculated one from the Alexandria database", "slab": {"atoms": 14, "thickness_A": 13.4, "surface_cell": {"a": 3.03, "b": 3.15, "gamma": 90.0}}}, "ground_state": {"method": "r²SCAN", "program": "dft", "energy_above_hull_meV_per_atom": 13, "magnetic_order": "none"}, "run_times": {"this_property": ["The learned potential PET-OMat, first guess at the structure, which DFT may not use (7 atoms): 9 s on 4 vCPUs (Intel Xeon).", "The learned potential PET-OMat, screening and relaxations of candidate slabs, 3 runs (at most 112 atoms): from 32 s (1 face) to 2.3 min (14 faces) on 16 vCPUs, summing to 3.8 min.", "r²SCAN relaxation in a fixed cell (35 atoms, 54 k-points, cell with vacuum, 5 steps): 4 s on one H100 GPU.", "r²SCAN relaxation in a fixed cell, 3 runs (cell with vacuum): from 12 s (14 atoms, 144 k-points, 5 steps) to 64 s (56 atoms, 36 k-points, 6 steps) on 16 vCPUs (Intel Xeon), summing to 2.0 min.", "r²SCAN single point, 3 runs: from 45 s (7 atoms, 3,240 k-points) to 1.8 min (35 atoms, 104 k-points, cell with vacuum) on 4 vCPUs (Intel Xeon 6975P-C), summing to 3.7 min.", "r²SCAN single point, 5 runs: from 22 s (7 atoms, 3,168 k-points) to 71 s (56 atoms, 72 k-points, cell with vacuum) on 16 vCPUs (Intel Xeon), summing to 3.2 min.", "Together these used 2.7 vCPU-hours and 4 s of an H100.", "These runs were for 4 cuts of its faces together."]}}